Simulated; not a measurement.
{"formula": "Y2ZnTiO6", "space_group": "R3", "property": "Bader charges", "method": {"name": "r²SCAN, with Bader's analysis of the density", "program": "our DFT code", "known_error": "In our tests on over 100 crystals, our DFT code's and VASP's mean charges of an element differed by 0.01 e in the median, and by about 0.3 e at most, in perchlorates, where our DFT code's match a calculation with all the electrons."}, "notes": ["A Bader charge is not an oxidation state: in a salt it's usually smaller, and in an alloy it also counts how the atoms share the space.", "Our own script averages the atoms' charges, and gives any maximum of the density on a bond between two like atoms of a non-metal or metalloid to those atoms.", "The remaining notes are on the crystal's structure and ground state.", "In a wide-gap oxide of Ti, V, Nb, Ta, Mo or W, the gap in r²SCAN is typically 0 to 15% below the measured edge of absorption, by our tests."], "structure": {"cell": {"a": 5.457, "c": 13.905}, "sites": [["Y", "3a", 0, 0, 0], ["Y", "3a", 0, 0, 0.5003], ["Zn", "3a", 0, 0, 0.2301], ["Ti", "3a", 0, 0, 0.7218], ["O", "9b", 0.0012, 0.3974, 0.4528], ["O", "9b", 0.0718, 0.7078, 0.2906]], "relaxed_in": "r²SCAN", "starting_structure": "a calculated one from the Alexandria database"}, "values": {"mean_charges_e": {"Y": 2.25, "Zn": 1.35, "Ti": 2.31, "O": -1.36}, "mean_basin_volumes_Å3": {"Y": 12.6, "Zn": 9.1, "Ti": 6.9, "O": 13.1}}, "ground_state": {"method": "r²SCAN", "program": "our DFT code", "energy_above_hull_meV_per_atom": 67, "magnetic_order": "none"}, "run_times": {"this_property": ["Our DFT code, r²SCAN single point with Bader charges (10 atoms, 7×7×7 k-mesh): 18 s on 4 vCPUs (AMD EPYC)."]}}